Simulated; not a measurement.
{"formula": "VB3", "space_group": "Amm2", "property": "Bader charges", "method": {"name": "r²SCAN, with Bader's analysis of the density", "program": "our DFT code", "known_error": "In our tests on over 100 crystals, our DFT code's and VASP's mean charges of an element differed by 0.01 e in the median, and by about 0.3 e at most, in perchlorates, where our DFT code's match a calculation with all the electrons."}, "notes": ["Sites are numbered by element in the order of the structure's list, and are given only where an element's atoms differ by 0.05 e or more.", "A Bader charge is not an oxidation state: in a salt it's usually smaller, and in an alloy it also counts how the atoms share the space.", "Our own script averages the atoms' charges, and gives any maximum of the density on a bond between two like atoms of a non-metal or metalloid to those atoms.", "Electrons between the atoms, as in an electride, count as an atom's unless the density has a maximum there."], "caution": "The crystal's structure or ground state is in some doubt; see the notes after the results.", "values": {"mean_charges_e": {"V": 1.32, "B": -0.44}, "charges_of_unlike_sites_e": {"B1": -0.66, "B2": -0.06, "B3": -0.68, "B4": -0.28}, "mean_basin_volumes_Å3": {"V": 8.1, "B": 7.3}}, "structure": {"cell": {"a": 15.269, "b": 5.171, "c": 3.03}, "sites": [["V", "4c", 0.0981, 0, -0.0002], ["V", "4c", 0.2924, 0, 0], ["B", "4d", 0, 0.1669, 0.4998], ["B", "4e", 0.5, 0.1679, 0.252], ["B", "8f", 0.1966, 0.167, 0.5006], ["B", "8f", 0.3941, 0.1724, 0.5168]], "relaxed_in": "r²SCAN", "starting_structure": "a calculated one from the Open Quantum Materials Database"}, "ground_state": {"method": "r²SCAN", "program": "our DFT code", "energy_above_hull_meV_per_atom": 76, "magnetic_order": "none"}, "notes_on_the_results": {"notes": ["The remaining notes are on the crystal's structure and ground state.", "Another structure of this formula, one from OQMD in space group C2/m, lies 41 meV per atom below the crystal."]}, "run_times": {"this_property": ["Our DFT code, r²SCAN single point with Bader charges (16 atoms, 800 k-points): 20 s on 16 vCPUs (AMD EPYC)."]}}